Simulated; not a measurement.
{"property": "binding of a point defect to a dislocation", "host": "GaSb", "host_structure": "zinc-blende", "dislocation": "30° Shockley partial", "burgers_vector": "1/6⟨112⟩, 2.50 Å long", "line": "⟨110⟩", "glide_plane": "{111}", "core": "Ga core", "form": "glide set, with its core atoms paired along the line", "defect": "interstitial Ni", "series": ["Interstitials at the 30° Shockley partial (Ga core) in GaSb, by defect", "Interstitial Ni at the dislocations of GaSb, by dislocation"], "definition": "The defect's energy in the perfect crystal less that at its best place found at the core, each over the same cell without it, so that a positive value means attraction. The defect is defined by the atoms added and removed, and may take any shape. The main value has the Fermi level at the middle of each method's own gap, and on each side the charge that HSE06 makes stable there, among those found. The cores' own bands keep their filling.", "cell": "A periodic cell of 576 atoms, 17.3 Å long along the line, has two straight dislocations of opposite sign, joined by a ribbon of intrinsic stacking fault. Each lies 21 Å from the nearest other, and the cell was strained to cancel its mean stress, except along the line. The two cores are chemically unlike, and can carry opposite charges, which shifts each one's electrostatic potential. One dislocation takes the defect.", "method": "Plane-wave PAW DFT in our DFT code, at 0 K, with no vibrations or spin–orbit coupling. Every run has a cutoff of 330 eV (the middle of its fade, and below the program's default for many elements), with our DFT code's larger frozen core for Sb, and Gaussian smearing of 0.01 eV. r²SCAN relaxed the structures, at its own lattice. The values in HSE06 and a dielectric-dependent r²SCAN hybrid (6.4% exact exchange, which is 1/ε∞ in r²SCAN) are single points on those. Each supercell's energy follows our DFT code's search for lower electronic states, magnetic ones included. The reference is a perfect supercell of 576 atoms with the same length along the line. Forces are under 0.02 eV/Å, at the k-point (¼, ¼, ¼). Charged cells have Kumagai and Oba's correction, with r²SCAN's static permittivity (a mean of 16.8), and the two cells are aligned by the potential at the atoms farthest from the cores. A charge counts only where our own test finds its carriers bound to the defect, and not spread through the cell or along a core. A carrier that only a hybrid's own relaxation would trap is missed.", "search": "At the core the learned potential PET-OMat made 96 relaxations, from unlike hollows and other places and from random leaps. At each charge of the main search another learned potential relaxed 76 starts. In 152 more in all, the interstitial had changed places with a near atom. DFT relaxed 20 structures: the lowest of those, and at other charges its own lowest and some with a bond opened. The perfect crystal was searched likewise, with 8 in DFT.", "known_errors": "This kind of calculation missed its small check against measurements. In Si, r²SCAN binds neutral O 44% and neutral B 90% more strongly than measured, and neutral Au 53% more weakly, though measurements average over sites. A weaker check of sites, mostly against images of nitride alloys, passed with 9 of 10: in eight cases in GaN, AlN and diamond (four from one experiment) r²SCAN puts the solute on the observed side of the core, as its size alone would, and in GaN it picks the dislocation that gathers more Al, but not the one that gathers more Mg. Binding energies in other hosts, and the charge levels, are unchecked. In 15 repeats, a cell with 1.8 times the atoms changed r²SCAN's binding by 0.025 eV (3%) on average, and by up to 0.08 eV (20%) for a charged dopant in GaAs. In 5, a longer line changed it by 0.016 eV (1%) on average. In 29 random cases, two searches from different seeds, one twice as wide and neither with exchanges of atoms, gave main values within 0.05 eV in 25. For a vacancy and an interstitial in SiC they differed by 0.6 and 0.7 eV (19 and 66%). In 6 cases the energy at some charge differed by over 0.1 eV, so the other charges and the levels are less sure. On 67 bindings in 14 semiconductors, r²SCAN in VASP differed by 0.024 eV (2%) on average, and at most by 0.18 eV (43%), for Cu in InP. That leaves out five in which VASP ended in another spin state, and those in which it gave no value. In 58 tests of r²SCAN, PBEsol and RPBE on small cells, these settings gave forces within 0.5% of those at 600 eV with the default cores.", "doubts": ["A charged defect's binding here includes the electrostatic potential of a charged line, which depends on the distance to the other core, and in a real crystal on its screening.", "Some of these results are doubtful; see the notes after them."], "charge": {"at_the_core": 1, "in_the_perfect_crystal": 0}, "binding_energy_eV": {"r²SCAN": 0.35, "HSE06": 0.47, "dielectric-dependent r²SCAN hybrid": 0.39}, "by_charge": {"+2": {"r²SCAN at the core": "4 Ga + 3 Sb at 2.38–2.91 Å, 0.0 μB, but not stable while the clean core is neutral, so the core itself may hold these carriers", "r²SCAN in the perfect crystal": "leaves holes in a band"}, "+1": {"r²SCAN at the core": "4 Ga + 3 Sb at 2.35–2.88 Å, 1.0 μB", "r²SCAN in the perfect crystal": "not calculated"}, "0": {"r²SCAN at the core": "3 Ga + 3 Sb at 2.39–2.69 Å, 0.0 μB", "r²SCAN in the perfect crystal": "3 Ga + 3 Sb at 2.49–2.61 Å, 0.0 μB", "binding_eV": {"r²SCAN": 0.52, "HSE06": 0.47}}, "−1": {"r²SCAN at the core": "not calculated", "r²SCAN in the perfect crystal": "1 Ga + 4 Sb at 2.29–2.53 Å, 1.0 μB, and metastable, as freeing carriers to a band gains 0.43 eV"}, "−2": {"r²SCAN at the core": "leaves electrons in a band", "r²SCAN in the perfect crystal": "1 Ga + 4 Sb at 2.30–2.51 Å, 0.0 μB, and metastable, as freeing carriers to a band gains 0.61 eV"}}, "charge_levels": {"about": "Transitions between the charges that count, in eV above the perfect crystal's valence edge, so with no shallow, hydrogen-like ones. HSE06 has only the charges that r²SCAN makes stable, or nearly so, in or near its gap, at the core or in the crystal. The core's are given only within the window in which the clean core stays neutral, as judged by the clean array's bands and by opening a bond to trap two carriers.", "r²SCAN": {"crystal's_gap": 0.42, "in_the_perfect_crystal": "none found", "window": [0.09, 0.36], "at_the_core": "none found", "binding_eV_with_the_Fermi_level_at_the_window's_ends": [0.52, 0.52]}, "HSE06": {"crystal's_gap": 0.78, "window": [0.1, 0.69], "at_the_core": {"+1/0": 0.39}, "binding_eV_with_the_Fermi_level_at_the_window's_ends": [0.47]}}, "by_place": {"about": "r²SCAN's binding at each unlike place that it relaxed, with the charge 0 there and in the perfect crystal.", "columns": ["x from the core's middle (Å)", "y", "the clean site's volume (% over the crystal's)", "nearest atoms", "binding (eV)"], "rows": [[0.2, -1.8, 2.7, "3 Ga + 3 Sb at 2.39–2.69 Å", 0.52], [4.0, -1.7, 2.2, "2 Ga + 3 Sb at 2.31–2.56 Å", 0.48], [3.8, -1.7, 0.5, "3 Ga + 4 Sb at 2.32–2.86 Å", 0.46], [0.0, -1.7, 3.0, "3 Ga + 3 Sb at 2.46–2.66 Å", 0.44], [-1.5, 1.6, -3.1, "4 Ga + 3 Sb at 2.30–2.83 Å", 0.28], [0.3, 0.6, 0.5, "1 Ga + 3 Sb at 2.16–2.55 Å", 0.27], [0.0, 0.6, -0.5, "2 Ga + 3 Sb at 2.28–2.55 Å", 0.03]]}, "structures_in_r²SCAN": {"about": "Of the main states. Atoms are given in Å from the guest, with z along the line, and at the core y normal to {111}. The crystal's nearest neighbours are 2.66 Å apart. An interstitial's clean site is the six nearest atoms of the clean cell. A Löwdin charge depends on its basis, and suits only a comparison of the two places.", "clean_core": {"period_ang": 8.67, "in_8.67_ang_of_line": {"rings_of_3_4_5_or_7_atoms": {"5": 3}, "atoms_without_their_four_usual_neighbours": {"Ga bonded to 1 Ga and 3 Sb": 2}}, "shortest_and_longest_bonds_ang": {"Ga–Sb": [2.61, 2.76], "Ga–Ga": [2.51, 2.51]}, "least_and_greatest_bond_angle_deg": [87, 130]}, "at_the_core": {"ang_from_the_core's_middle": 2.2, "side": "the extra half-plane's (compressed)", "clean_site's_Voronoi_volume_percent_over_the_crystal's": -3.1, "electron's_potential_energy_at_the_clean_site_over_the_far_atoms'_eV": 0.33, "nearest_atoms": "4 Ga + 3 Sb at 2.35–2.88 Å", "host_atoms_that_moved_over_0.3_bonds": 0, "Lowdin_charge_e": 0.63, "moment_added_to_the_cell_muB": 1.0, "guest's_Hirshfeld_moment_muB": 0.51, "charge_correction_eV": 0.04, "atoms": ["Ni 0.00 0.00 0.00", "Ga 1.52 -1.10 -1.41", "Ga 1.41 -1.14 1.52", "Ga 0.21 2.47 0.19", "Ga -2.05 -1.36 0.66", "Sb -2.25 1.38 0.37", "Sb -0.88 -2.17 -1.62", "Sb 1.41 1.49 -2.02", "Sb 1.41 1.41 2.30", "Sb -0.68 -2.24 2.80", "Ga -3.49 2.23 -1.81", "Ga -2.03 -1.27 -3.89", "Sb 3.74 -2.24 1.87", "Sb -2.25 1.37 -3.98"]}, "in_the_perfect_crystal": {"nearest_atoms": "3 Ga + 3 Sb at 2.49–2.61 Å", "host_atoms_that_moved_over_0.3_bonds": 0, "Lowdin_charge_e": 0.45, "moment_added_to_the_cell_muB": 0.0, "relaxation_volume_from_the_cell's_pressure_ang3": 4.2, "atoms": ["Ni 0.00 0.00 0.00", "Ga 1.82 -1.28 -1.13", "Ga 0.58 2.21 1.01", "Ga -1.89 -1.28 1.00", "Sb 1.83 1.40 -1.23", "Sb -0.71 -2.19 -1.23", "Sb -1.98 1.40 0.96", "Ga 1.83 -1.29 3.18", "Sb -0.67 -2.18 3.18", "Sb 1.84 1.36 3.18", "Sb 3.09 -2.19 1.02", "Sb -1.94 1.37 -3.35", "Ga 0.55 2.27 -3.38", "Ga -1.96 -1.28 -3.38", "Ga -3.22 2.27 -1.21"]}}, "notes_on_the_results": {"doubts": ["Our DFT code warned of gap_may_close in HSE06 and the dielectric-dependent r²SCAN hybrid."]}, "run_times": ["r²SCAN relaxation of the host alone in the dipole's cell, with a search for lower electronic states, in our DFT code (576 atoms): 65 s on one H100.", "a search of a defect's sites and shapes, with the learned potential PET-OMat, 2 runs (576 atoms): 276 to 408 s each on 16 vCPUs (AMD EPYC 9755).", "r²SCAN relaxation of the defect in the dipole's cell, with a search for lower electronic states, in our DFT code, 20 runs (577 atoms): 115 to 272 s each on one H100.", "relaxations with a learned potential, and not DFT, 12 runs (577 atoms): 5 to 22 s each on one shared H100.", "HSE06 single point of the defect in the dipole's cell, with a search for lower electronic states, in our DFT code, 3 runs (577 atoms): 189 to 471 s each on one H100.", "HSE06 single point of the host alone in the dipole's cell, with a search for lower electronic states, in our DFT code (576 atoms): 136 s on one H100.", "r²SCAN relaxation of carriers that the clean core traps, in the dipole's cell, with a search for lower electronic states, in our DFT code, 2 runs (576 atoms): 66 to 72 s each on one H100.", "HSE06 single point of carriers that the clean core traps, in the dipole's cell, with a search for lower electronic states, in our DFT code (576 atoms): 133 s on one H100.", "dielectric-dependent r²SCAN hybrid single point of the defect in the dipole's cell, with a search for lower electronic states, in our DFT code (577 atoms): 230 s on one H100.", "dielectric-dependent r²SCAN hybrid single point of the host alone in the dipole's cell, with a search for lower electronic states, in our DFT code (576 atoms): 178 s on one H100.", "r²SCAN relaxation of the host alone in the perfect supercell, with a search for lower electronic states, in our DFT code (576 atoms): 57 s on one H100.", "r²SCAN relaxation of the defect in the perfect supercell, with a search for lower electronic states, in our DFT code, 8 runs (577 atoms): 93 to 234 s each on one H100.", "HSE06 single point of the defect in the perfect supercell, with a search for lower electronic states, in our DFT code, 2 runs (577 atoms): 215 to 589 s each on one H100.", "HSE06 single point of the host alone in the perfect supercell, with a search for lower electronic states, in our DFT code (576 atoms): 136 s on one H100.", "dielectric-dependent r²SCAN hybrid single point of the defect in the perfect supercell, with a search for lower electronic states, in our DFT code (577 atoms): 216 s on one H100.", "dielectric-dependent r²SCAN hybrid single point of the host alone in the perfect supercell, with a search for lower electronic states, in our DFT code (576 atoms): 161 s on one H100."]}